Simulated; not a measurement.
{"formula": "ZrCoIrAl", "space_group": "F-43m", "property": "Bader charges", "method": {"name": "r²SCAN, with Bader's analysis of the density", "program": "our DFT code", "known_error": "In our tests on over 100 crystals, our DFT code's and VASP's mean charges of an element differed by 0.01 e in the median, and by about 0.3 e at most, in perchlorates, where our DFT code's match a calculation with all the electrons."}, "notes": ["A Bader charge is not an oxidation state: in a salt it's usually smaller, and in an alloy it also counts how the atoms share the space.", "Our own script averages the atoms' charges, and gives any maximum of the density on a bond between two like atoms of a non-metal or metalloid to those atoms.", "Electrons between the atoms, as in an electride, count as an atom's unless the density has a maximum there.", "The values leave out spin–orbit coupling.", "The remaining notes are on the crystal's structure and ground state.", "r²SCAN can give a metal moments that are too large, or that the real one lacks, and can choose the wrong order."], "structure": {"cell": {"a": 6.231}, "sites": [["Zr", "4a", 0, 0, 0], ["Co", "4c", 0.25, 0.25, 0.25], ["Ir", "4d", 0.75, 0.75, 0.75], ["Al", "4b", 0.5, 0.5, 0.5]], "relaxed_in": "r²SCAN", "starting_structure": "a calculated one from the Open Quantum Materials Database"}, "values": {"mean_charges_e": {"Zr": 1.65, "Co": -0.57, "Ir": -2.78, "Al": 1.7}, "mean_basin_volumes_Å3": {"Zr": 12.1, "Co": 14.8, "Ir": 26.5, "Al": 7.1}}, "ground_state": {"method": "r²SCAN", "program": "our DFT code", "energy_above_hull_meV_per_atom": 0, "magnetic_order": "antiferromagnetic"}, "run_times": {"this_property": ["Our DFT code, r²SCAN single point with Bader charges (8 atoms, 720 k-points, spin-polarised): 61 s on 4 vCPUs (AMD EPYC)."]}}